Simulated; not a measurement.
{"fragment": "TiF4", "formula": "TiF4", "covered_by": "H*, 24 in the cell, or 17.1 a nm²", "face": "Al₃Ti(110)", "about": "Part of a network of reactions for the thermal atomic layer deposition of Al3Ti on itself. The slab was cut from the crystal at rev-vdW-DF2's lattice (a = 3.833, c = 8.610 Å), and is 8.1 Å thick, with its lowest 57% of atoms held and Al outermost. In rev-vdW-DF2 it had the lowest surface energy of 23 endings of 9 low-index faces that aren't polar, each in its smallest cell, at chemical potentials midway between those of the film's equilibria with its two neighbouring solids. In rev-vdW-DF2's tests of this slab with Cl, CO and an adatom, a finer k-mesh than the energies' moved an energy of adsorption by up to 0.03 eV (1.9%), a wider cell (where the site was the same) by 0.007 eV (0.5%), and more held layers by 0.07 eV (4.5%), where the percentages are of those energies' mean size.", "method": "Plane-wave PAW DFT in our DFT code. rev-vdW-DF2 made the structures and vibrations, from starts that learned potentials proposed, and r²SCAN+rVV10, optB88-vdW and RPBE are single points on those structures. optB88-vdW is close kin to rev-vdW-DF2, so their agreement shows little. RPBE has no dispersion, so it binds large fragments too weakly, to the slab and to each other. A star marks what is adsorbed. Energies are electronic, with no zero-point energy unless they say so. PET-MAD ran with D3 dispersion. The slab is Al66Ti18, with its lowest 48 atoms held, in a cell of 1.40 nm² by 27.5 Å, with a dipole correction. Its k-mesh is 2×2 shifted for structures and 3×3 shifted for energies, which are extrapolated from a Gaussian smearing of 0.2 eV. Each energy had a search for lower electronic states. rev-vdW-DF2's also tested for a magnet, and the other methods have spin only where it found one. In a bond or a structure the slab's atoms are marked (s) and the layer's (l), and z is from the slab's highest atom under the layer alone. Atoms count as bonded within 1.22 times the sum of their covalent radii plus 0.1 Å, and hollows of different stacking aren't told apart. Wavenumbers are with the slab held still, so by the reduced mass the stretch of a bond to one of its atoms is too low, by up to about half where that atom is much the lighter. The layer is held still too, so the stretch of a heavy atom's bond to one of its light atoms can be several times too low. The layer's copies are spectators, and whatever the equation names is added to them. Every structure has that same count, which stay whole on the slab but are arranged anew, and its energy is taken against the layer alone, as its own search arranged it, which needn't be the lowest way. What is added can squeeze the spectators into the rest of a small cell, which can cost more than on a wide face at this coverage. Only a metal atom that is added, bare or in a complex, may bond to spectators, and not if one of its ligands is their like. Any other bond to one counts as another species, and so as another step. Whether such a layer would form, or last at a process's temperature, isn't tested here.", "the_layer_alone_in_rev-vdW-DF2": {"copies_by_their_bonds": {"H to 2 Al": 11, "H to 1 Al and 1 Ti": 8, "H to 2 Al and 1 Ti": 5}}, "known_errors": ["Against 9 binding energies of H, O and small molecules on Ru, Rh and Ir, derived from measurements, the mean absolute error was 0.33 eV (29% of the mean size) in rev-vdW-DF2, 0.49 (43%) in r²SCAN+rVV10, 0.33 (29%) in optB88-vdW and 0.29 (25%) in RPBE. In rev-vdW-DF2, all of them were too strong. RPBE's error is mostly that of NH₃ and two alkanes, which it binds too weakly or not at all. In rev-vdW-DF2, 7 differences between them of over 0.2 eV (0.61 on average) were 25% off, and 100% had the right sign. So rev-vdW-DF2 missed our pass mark (0.2 eV and 25%, with differences under 50% off and 85% right in sign). Trends between faces are barely tested. No measured case had a halogen, a precursor or a large ligand, or was on Mo or a compound.", "In all 26 whole reactions that were checked against tabulated enthalpies (of metal halides, carbonyls and RuO₄), all four methods put the way from the gaseous precursor to the film too far uphill, by a mean 1.6 to 1.9 eV a molecule (47% to 57% of the mean size). Their spread doesn't show this error, and how it's shared among the steps is unknown.", "That check is of clean faces. Among spectators only two values were checked, water's binding among O on Ru and CO's barrier to burning among O on Rh (with 0.44 of a layer, against the measured 0.5), and the mean absolute error was 0.18 eV (20% of the mean size) in rev-vdW-DF2, 0.33 (37%) in r²SCAN+rVV10, 0.18 (21%) in optB88-vdW and 0.27 (30%) in RPBE. These are too few for a pass.", "A lower arrangement may exist. A fragment that is no step's reactant has seldom had such a start.", "Of 161 random states and tops on covered faces, a search twice as long from another seed found one lower by over 0.1 eV for 29 (18%), by 1.12 eV at most, and only a higher one for 25. It found one for 1 of the 2 that had none.", "In 14 random cases with no spin in the narrower cells, VASP's r²SCAN+rVV10 gave the saddles' heights over their two ends within 0.008 eV of this program's on average (1.0% of their mean size), and 0.04 eV at worst."], "search": "The learned potential PET-MAD relaxed 56 starts, and then 72 changes to the lowest. The starts brought the free molecule down onto the layer or into a hole in it, or took its poses from the clean face, so a lower form may lie behind a barrier. Another learned potential relaxed the lowest again. DFT relaxed 7 of the proposed structures.", "reaction": "TiF4(g) → TiF4*", "its_energy_eV": {"covered": {"rev-vdW-DF2": -1.0, "optB88-vdW": -1.16, "signs": "agree"}, "clean": {"rev-vdW-DF2": -2.34, "r²SCAN+rVV10": -2.68, "optB88-vdW": -2.48, "RPBE": -1.24}}, "rise_from_the_clean_face_eV": {"rev-vdW-DF2": 1.34, "optB88-vdW": 1.32, "signs": "agree"}, "entrance": "PET-MAD pressed the molecule through the layer onto the slab and lifted it off in several ways, and DFT relaxed only the highest point of the lowest one or two, with the height of its centre held and springs that keep its bonds from stretching far, which can raise it. A point whose layer then moved by over 0.8 Å is passed over, so the easiest way in may be lower. It lay 3.8 Å from the slab, and at -0.18 eV against the free molecule in rev-vdW-DF2. So no clear barrier over the gas was seen, but the potential may hide one further in. The layer moved by up to 0.3 Å in that relaxation, so a point further in may lie higher.", "in_rev-vdW-DF2": {"bonded": "F to 1 Al; Ti to a spectator's H", "bonded_on_the_clean_face": "Ti to 4 Al and 1 Ti; F to 1 Al (×4)", "bonds_to_the_slab_Å": {"F5–Al(s)": [1.83]}, "own_bonds_Å": {"Ti1–F2": 1.78, "Ti1–F3": 1.76, "Ti1–F4": 1.77, "Ti1–F5": 2.01}, "bader_charge_e": -0.39, "bader_charges_e": {"Ti1": 2.24, "F2": -0.6, "F3": -0.59, "F4": -0.6, "F5": -0.85}, "work_function_eV": {"the_layer_alone": 4.11, "with_it": 4.62}, "to_the_nearest_spectators_Å": ["Ti1–H(l) 1.81", "F5–H(l) 2.40", "F5–H(l) 2.99"], "structure_Å": "Ti1 0.00 0.00 2.95; F2 1.64 0.58 3.33; F3 -0.19 -1.38 4.04; F4 -0.96 1.44 3.33; F5 -1.46 -0.63 1.72; Al(s) -1.70 -0.79 -0.09; H(l) 0.78 -0.27 1.34; H(l) -0.27 -1.99 0.13; H(l) -2.17 1.80 0.14"}, "notes": ["TiF4* is bound differently on the clean face (Ti to 4 Al and 1 Ti; F to 1 Al (×4)), so the two faces' values are of unlike states."], "run_times": ["a search for a fragment's layers with the learned potential PET-MAD (117 atoms): 3,284 s on 16 vCPUs (AMD EPYC).", "anneals by molecular dynamics, and relaxations with a learned potential, and not DFT (108 atoms): 107 s on one shared H100.", "relaxations with a learned potential, and not DFT, 2 runs (108 to 113 atoms): 2 s each on one shared H100.", "rev-vdW-DF2 relaxation of a slab in our DFT code, 12 runs (108 to 113 atoms): 65 to 891 s each on 16 vCPUs (AMD EPYC, Intel Xeon).", "rev-vdW-DF2 single point on a slab in our DFT code, with a search for lower electronic states, 6 runs (108 to 113 atoms): 59 to 300 s each on 16 vCPUs (AMD EPYC, Intel Xeon).", "a search for a fragment's poses with the learned potential PET-MAD (89 atoms): 712 s on 16 vCPUs (Intel Xeon).", "a search for a fragment's poses among spectators with the learned potential PET-MAD (113 atoms): 1,074 s on 16 vCPUs (AMD EPYC).", "r²SCAN+rVV10 single point on a slab in our DFT code, with a search for lower electronic states, 3 runs (108 to 113 atoms): 124 to 373 s each on 16 vCPUs (AMD EPYC, Intel Xeon).", "optB88-vdW single point on a slab in our DFT code, with a search for lower electronic states, 3 runs (108 to 113 atoms): 44 to 59 s each on 16 vCPUs (AMD EPYC, Intel Xeon).", "RPBE single point on a slab in our DFT code, with a search for lower electronic states, 3 runs (108 to 113 atoms): 28 to 55 s each on 16 vCPUs (AMD EPYC, Intel Xeon).", "rev-vdW-DF2 force constants of an adsorbate by finite differences in our DFT code (113 atoms): 476 s on 16 vCPUs (Intel Xeon).", "rev-vdW-DF2 relaxation with a molecule's height held in our DFT code, with the learned potential PET-MAD choosing the steps, 2 runs (113 atoms): 206 to 258 s each on 16 vCPUs (AMD EPYC, Intel Xeon)."]}